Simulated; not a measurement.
{"formula": "CdGeAs2", "space_group": "I-42d", "property": "the elastic constants, and the bulk, shear and Young's moduli, in a hybrid", "method": {"name": "small strains in a hybrid, starting from the crystal as relaxed in B3LYP", "program": "dft", "run_in": "B3LYP", "as_run": ["The DFT code strained the relaxed crystal in B3LYP. Its stresses aren't corrected for its coarse k-mesh, since r²SCAN's gap is so narrow that a strain may close it."], "in_general": "The crystal is strained slightly along each independent direction, in the hybrid that relaxed it and its own magnetic order. Each cell's atoms are relaxed on a coarse k-mesh, and r²SCAN's change of stress on a fine one corrects for that, except in a magnetic or correlated insulator, or where a strain nearly closes r²SCAN's gap. The moduli are Hill's means at 0 K. The DFT code relaxes the crystal and each strained cell's atoms, and gives the stresses. Our own scripts combine them and fit the constants."}, "caution": "Some of these results are doubtful; see the notes after them.", "values": {"bulk_modulus_in_GPa": 52, "shear_modulus_in_GPa": 30, "Young's_modulus_in_GPa": 76}, "structure": {"cell": {"a": 6.076, "c": 11.541}, "sites": [["Cd", "4a", 0, 0, 0], ["Ge", "4b", 0, 0, 0.5], ["As", "8d", 0.2786, 0.25, 0.125]], "relaxed_in": "B3LYP", "starting_structure": "a calculated one from the Materials Project"}, "notes_on_the_results": {"notes": ["The DFT code strained the relaxed crystal in B3LYP. Its stresses aren't corrected for its coarse k-mesh, since r²SCAN's gap is so narrow that a strain may close it.", "Elastic constants in GPa (atoms relaxed under strains of about 1%, x along a and y in the plane of a and b): C₁₁ = 84.2, C₁₂ = 38.2, C₁₃ = 38.3, C₃₃ = 74.7, C₄₄ = 39.3, C₆₆ = 35.5.", "A polycrystal, by Hill's mean: bulk modulus 52.4 GPa, shear modulus 30.1 GPa, Young's modulus 75.8 GPa, Poisson's ratio 0.26."]}, "run_times": {"this_calculation": ["r²SCAN relaxation in a fixed cell for the elastic constants, 5 runs (8 atoms, 11×11×11 k-mesh): from 34 s (3 steps) to 3.8 min (4 steps) on 16 vCPUs, summing to 9.6 min.", "B3LYP relaxation in a fixed cell for the elastic constants, 5 runs (8 atoms, 75 k-points): from 4.1 min (4 steps) to 15 min (5 steps) on 16 vCPUs, summing to 43 min.", "Together these used 14 vCPU-hours."]}}